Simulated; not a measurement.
{"formula": "AgHfTeO6", "space_group": "C2/c", "property": "magnetic ground state among collinear orders", "method": {"name": "r²SCAN", "program": "dft", "known_error": "On insulators without a U in our tests, it told rightly whether a magnet has a net moment or is an antiferromagnet in 124 of 135, missed measured ordered moments by 0.4 μB on average, and gave an order to 9 of 22 that really have none. Its competing phases and elements may have used any of our builds. Put on one zero, their energies agreed within 0.13 meV per atom in nine of ten, but about one magnetic run in fifty ended in another state."}, "notes": ["The moments are spins alone, and a site's is that within a sphere whose radius is about 0.4 of its atom's shortest bond.", "A label such as O3 counts that element's sites, in the structure's order.", "The values with spin–orbit coupling rest on a further run, with no atom moved and the spins started along c. All the others leave it out."], "caution": "Some of these results are doubtful; see the notes after them.", "values": {"magnetic_order": "antiferromagnetic", "kind_of_order_is_decided_in_this_method": true, "net_moment_μB_per_formula_unit": 0.0, "site_moments_μB": {"Ag": [0.47, -0.47], "O3": [0.1, -0.1], "O1": [0.07, -0.07]}, "with_spin_orbit": {"sizes_of_spin_moments_μB": {"Ag": 0.47}}, "without_it_on_the_same_k_points": {"sizes_of_spin_moments_μB": {"Ag": 0.47}}, "list_of_orders_from_another_structure_or_filling": [{"order": "parallel spins", "energy_meV_per_magnetic_atom": 0}, {"order": "spins opposed in half of the Ag–Ag pairs at 4.66 Å and 2/3 at 5.37 Å", "energy_meV_per_magnetic_atom": 6.7}, {"order": "the ground state's order (spins opposed in all of the Ag–Ag pairs at 4.66 Å and 2/3 at 5.37 Å)", "energy_meV_per_magnetic_atom": 10.6}, {"order": "spins opposed in none of the Ag–Ag pairs at 4.66 Å and 1/3 at 5.37 Å", "energy_meV_per_magnetic_atom": 15.3}]}, "structure": {"cell": {"a": 5.194, "b": 9.693, "c": 9.493, "beta": 91.56}, "sites": [["Ag", "4a", 0, 0, 0], ["Hf", "4e", 0, 0.3007, 0.25], ["Te", "4e", 0, 0.6265, 0.25], ["O", "8f", 0.1499, 0.4747, 0.3575], ["O", "8f", 0.1778, 0.239, 0.8601], ["O", "8f", 0.1976, 0.1435, 0.3668]], "relaxed_in": "r²SCAN", "starting_structure": "a calculated one from the Alexandria database"}, "ground_state": {"method": "r²SCAN", "program": "dft", "energy_above_hull_meV_per_atom": 80}, "notes_on_the_results": {"notes": ["By their coarse meshes of k-points, the list's energies can be several meV off.", "The runs in the list of orders had another structure, spin state or filling of the orbitals than the ground state, so their energies don't measure the coupling of its spins.", "The crystal's relaxation began in space group P-31c with 18 atoms in the primitive cell, and didn't keep that symmetry.", "Spins are opposed in all of the Ag–Ag pairs at 4.75 Å and in none at 5.19 Å. The spins form alternating (011) layers, 3.4 Å apart.", "This is the lowest state found from 15 collinear starts. The list's distances and energies, per Ag, are from rougher runs with fewer k-points, on the structure to which parallel spins first relaxed. With the two compared states relaxed and with the full k-points, this state lies 21 meV per Ag below parallel spins. The list leaves out further states, from +18.1 up.", "This order ends lower than in the list, after a relaxation that strains the crystal by up to 4.1% and shifts atoms by up to 0.48 Å.", "Parallel spins gain 209 meV per Ag on leaving the crystal's symmetry, under which the electrons share a degenerate level's orbitals equally. That comes from filling some of those orbitals rather than others, together with the distortion, and mostly from the filling if the atoms hardly move. The comparison of the orders allows for it.", "Without a U, the gap in r²SCAN of a compound with moments on an open d shell can be several times too narrow."]}}